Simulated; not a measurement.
{"formula": "Ag2SnCl6", "space_group": "R-3", "property": "effective masses", "method": {"name": "r²SCAN+rVV10 without spin–orbit coupling or phonons, as the bare bands' conductivity masses, averaged over each edge's carriers at 300 K", "program": "The DFT code and BoltzTraP2 26.3.1", "known_error": "We have no test on bands as narrow as its holes', whose masses depend strongly on the functional, and whose real carriers often hop as small polarons, while in our tests the electrons' masses of 12 semiconductors were 8% off HSE06's."}, "notes": ["A carrier's mass is the harmonic mean over directions.", "The distance to the next band is the least at one k-point, among the states within 0.1 eV of the edge.", "Spin–orbit coupling on its heavy atoms can change the masses markedly.", "Spin–orbit coupling splits a degenerate valence top, and can make the holes' density-of-states mass lighter.", "Coordinates of k are in the reciprocal axes of the conventional cell.", "The remaining notes are on the crystal's structure and ground state.", "r²SCAN+rVV10 puts Cu's and Ag's filled d levels too high, so such a compound's gap is typically 1 to 2 eV too narrow, and can close."], "caution": "The crystal's structure or ground state is in some doubt; see the notes after the results.", "values": {"electron_mass_mₑ": 0.71, "electron_masses_by_direction_mₑ": {"in the ab plane": 0.73, "along c": 0.66}, "electron_density_of_states_mass_mₑ": 0.65, "effective_density_of_conduction_states_at_300_K_per_cm3": 1.3e+19, "conduction_bottom_at": "Γ", "distance_to_the_next_conduction_band_eV": 1.95, "hole_mass_mₑ": 9.7, "hole_masses_by_direction_mₑ": {"in the ab plane": 7.0, "along c": 39}, "hole_density_of_states_mass_mₑ": 18, "effective_density_of_valence_states_at_300_K_per_cm3": 1.9e+21, "valence_top_at": "zone-boundary point k = (0, 0, 1.5)", "distance_to_the_next_valence_band_eV": 0.0}, "structure": {"cell": {"a": 6.639, "c": 16.942}, "sites": [["Ag", "6c", 0, 0, 0.3036], ["Sn", "3a", 0, 0, 0], ["Cl", "18f", 0.0326, 0.3176, 0.0835]], "relaxed_in": "r²SCAN+rVV10", "starting_structure": "a calculated one, made by putting other elements into a structure from the Materials Project or the Crystallography Open Database and relaxing it with the learned potential PET-OMat"}, "ground_state": {"method": "r²SCAN+rVV10", "program": "dft", "energy_above_hull_meV_per_atom": 0, "magnetic_order": "none"}, "notes_on_the_results": {"notes": ["Two bands meet at the valence top, to within 5 meV.", "The remaining notes are on the crystal's structure and ground state.", "The crystal's relaxation moved far from the starting structure."]}, "run_times": {"this_property": ["r²SCAN+rVV10 single point with band energies (9 atoms, 50 k-points, bands at 56 k-points): 20 s on 4 vCPUs (Intel Xeon).", "r²SCAN+rVV10 single point with band energies, 4 runs (9 atoms, 50 k-points): from 10 s (bands at 320 k-points) to 22 s (bands at 300 k-points) on 16 vCPUs (Intel Xeon), summing to 69 s.", "BoltzTraP2, band interpolation and Boltzmann transport (9 atoms, 5 bands, 562 irreducible k-points): 7 s on 4 vCPUs (AMD EPYC).", "Together these used 20 vCPU-minutes."]}}